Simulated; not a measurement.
{"formula": "Cs5Np2F12", "space_group": "C2/m", "property": "band gap", "method": {"name": "HSE06, without phonons or spin–orbit coupling", "program": "dft", "known_error": "We have no test on such magnets, and in our tests on four magnetic dioxides of actinides HSE06 missed the measured gap by 0.3 eV on average."}, "notes": ["HSE06 with spin–orbit coupling isn't set up here for magnets.", "Spin–orbit coupling, which is left out, splits a partly filled f shell, and may change this gap markedly.", "Coordinates of k are in the reciprocal axes of the conventional cell.", "The remaining notes are on the crystal's structure and ground state.", "A partly filled 5f shell has several states in r²SCAN, and a calculation can end in one that is up to 0.1 eV per atom above the lowest, with another gap and another ranking of the magnetic orders.", "The ground state's moments on neptunium are the spins alone, without the orbital moments that spin–orbit coupling brings. The real moments on neptunium, and their order, may be quite different, or they may vanish.", "r²SCAN can give a metal moments that are too large, or that the real one lacks, and can choose the wrong order."], "caution": "The crystal's structure or ground state is in some doubt; see the notes after the results.", "values": {"band_gap_eV": 0.24, "gap_type": "direct", "valence_top_at": "zone-boundary point k = (0.5, 0.5, −0.5)", "conduction_bottom_at": "zone-boundary point k = (0.5, 0.5, −0.5)", "least_direct_gap_eV": 0.24, "band_gap_with_spin_orbit_eV": null}, "structure": {"cell": {"a": 14.262, "b": 8.179, "c": 7.998, "beta": 116.49}, "sites": [["Cs", "2a", 0, 0, 0], ["Cs", "4i", 0.2437, 0, 0.4538], ["Cs", "4i", 0.3538, 0, 0.9685], ["Np", "4h", 0, 0.2491, 0.5], ["F", "4i", 0.0137, 0, 0.3576], ["F", "4i", 0.4143, 0, 0.3582], ["F", "8j", 0.0604, 0.3004, 0.2784], ["F", "8j", 0.1728, 0.2009, 0.6913]], "relaxed_in": "r²SCAN", "starting_structure": "a calculated one from the Alexandria database"}, "ground_state": {"method": "r²SCAN", "program": "dft", "energy_above_hull_meV_per_atom": 13, "band_gap_eV": 0.0, "band_gap_with_spin_orbit_eV": 0.0, "magnetic_order": "ferromagnetic", "kind_of_order_is_decided_in_this_method": false}, "notes_on_the_results": {"notes": ["Both edges belong to the majority spin.", "The remaining notes are on the crystal's structure and ground state.", "The crystal's relaxation moved far from the starting structure.", "The magnetic order is undecided, since an order that lay near or below parallel spins in rougher runs has no final run on this structure.", "A distortion to a lower symmetry shifts atoms by up to 0.02 Å, which is averaged out in the structure that is given.", "r²SCAN puts the filled 5f levels of neptunium too high and the empty ones too low, which can close a gap, and then makes its magnetic order unreliable. Such salts are usually insulators, so the real crystal may well have a gap."]}, "run_times": {"this_property": ["HSE06 single point with band energies, 3 runs (19 atoms, 48 k-points, spin-polarised): from 13 min (bands at 4 k-points) to 17 min (bands at 7 k-points) on 32 vCPUs (Intel Xeon), summing to 46 min.", "PBEsol+U single point, 2 runs (19 atoms, 8 k-points, spin-polarised): 31 to 66 s each on 4 vCPUs (Intel Xeon).", "PBEsol+U search for the lowest filling of the orbitals (19 atoms, 8 k-points, spin-polarised, light settings): 1.9 min on 4 vCPUs (Intel Xeon).", "Together these used 25 vCPU-hours."]}}